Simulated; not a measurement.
{"formula": "C10H8Cl2MnN2", "space_group": "Pban", "property": "one free layer's structure and bands, and the energy to peel it off the crystal", "method": {"name": "r²SCAN+rVV10, with HSE06 for the gap that is marked so", "program": "dft", "known_error": "Layers with moments or a Hubbard U are all but untested against measurement, and in our tests of r²SCAN+rVV10 on others its exfoliation energies lay within the wide scatter of measurements for three crystals and 35% under the one measurement for a fourth, the gaps of 11 monolayers were on average a fifth narrower than tunnelling spectra give on a substrate (which itself narrows them), and the ionisation energies of three dichalcogenides were within 0.15 eV of the usual values on a substrate, so that with the narrow gaps their affinities came out 0.4 to 0.6 eV too large, while wide-gap BN's ionisation energy was 1.5 eV too small. Those tests were all without HSE06."}, "notes": ["The gap is called direct or indirect in the zone of the layer's magnetic cell.", "X lies along the layer's a, and Y along its b.", "The layer's values leave out spin–orbit coupling.", "The free layer keeps the order of spins that it has within the crystal, and no other was tried.", "The shortest contact between the crystal's layers is H–H.", "The layer was relaxed with about 14 Å of vacuum between its images, keeping its symmetry, and wasn't tested for distortions or unstable vibrations. Its cell is converged to about 0.3% by its stress, with any steps made between relaxations in fixed cells.", "The space group and the ground state are the bulk crystal's, as are the sizes of the errors in the later notes, though their warnings about the method hold for the layer too.", "The remaining notes are on the crystal's structure and ground state.", "Without a U, the gap in r²SCAN+rVV10 of a compound with moments on an open d shell can be several times too narrow.", "r²SCAN+rVV10 can choose the wrong magnetic order, or give one to a crystal that really has none."], "caution": "Some of these results are doubtful; see the notes after them.", "values": {"exfoliation_energy_meV_per_Å2": 19.9, "exfoliation_energy_meV_per_atom": 36, "layer_band_gap_eV": 0.84, "layer_gap_is_direct": true, "layer_valence_top_at": "Y", "layer_conduction_bottom_at": "Y", "layer_band_gap_hse06_eV": 2.12, "layer_ionisation_energy_eV": 4.42, "layer_electron_affinity_eV": 3.59, "layer_magnetic_order": "antiferromagnetic", "layer_thickness_between_outermost_nuclei_Å": 4.12, "layer_strain_when_freed_percent": {"least": 0.0, "greatest": 0.3}, "layer_spacing_in_the_crystal_Å": 5.95, "shortest_contact_between_layers_Å": 2.56}, "structure": {"free_layer": {"layer_group_in_its_standard_setting": "p222", "cell": {"a": 7.266, "b": 11.599, "gamma": 90.0}, "columns": ["element", "x", "y", "height_Å", "moment_within_its_sphere_μB"], "atoms": [["N", 0.0, 0.1953, 0.0, -0.01], ["N", 0.0, 0.8047, 0.0, -0.01], ["N", 0.5, 0.1953, 0.0, 0.01], ["N", 0.5, 0.8047, 0.0, 0.01], ["H", 0.0855, 0.5829, -2.059, 0.0], ["H", 0.4145, 0.4171, -2.059, 0.0], ["H", 0.5855, 0.5829, -2.059, 0.0], ["H", 0.9145, 0.4171, -2.059, 0.0], ["H", 0.079, 0.797, -1.97, 0.0], ["H", 0.421, 0.203, -1.97, 0.0], ["H", 0.579, 0.797, -1.97, 0.0], ["H", 0.921, 0.203, -1.97, 0.0], ["H", 0.079, 0.203, 1.97, 0.0], ["H", 0.421, 0.797, 1.97, 0.0], ["H", 0.579, 0.203, 1.97, 0.0], ["H", 0.921, 0.797, 1.97, 0.0], ["H", 0.0855, 0.4171, 2.059, 0.0], ["H", 0.4145, 0.5829, 2.059, 0.0], ["H", 0.5855, 0.4171, 2.059, 0.0], ["H", 0.9145, 0.5829, 2.059, 0.0], ["Mn", 0.0, 0.0, 0.0, -4.26], ["Mn", 0.5, 0.0, 0.0, 4.26], ["C", 0.0454, 0.6262, -1.145, 0.0], ["C", 0.4546, 0.3738, -1.145, 0.0], ["C", 0.5454, 0.6262, -1.145, 0.0], ["C", 0.9546, 0.3738, -1.145, 0.0], ["C", 0.0433, 0.7455, -1.104, 0.0], ["C", 0.4567, 0.2545, -1.104, 0.0], ["C", 0.5433, 0.7455, -1.104, 0.0], ["C", 0.9567, 0.2545, -1.104, 0.0], ["C", 0.0, 0.4366, 0.0, 0.0], ["C", 0.0, 0.5634, 0.0, 0.0], ["C", 0.5, 0.4366, 0.0, 0.0], ["C", 0.5, 0.5634, 0.0, 0.0], ["C", 0.0433, 0.2545, 1.104, 0.0], ["C", 0.4567, 0.7455, 1.104, 0.0], ["C", 0.5433, 0.2545, 1.104, 0.0], ["C", 0.9567, 0.7455, 1.104, 0.0], ["C", 0.0454, 0.3738, 1.145, 0.0], ["C", 0.4546, 0.6262, 1.145, 0.0], ["C", 0.5454, 0.3738, 1.145, 0.0], ["C", 0.9546, 0.6262, 1.145, 0.0], ["Cl", 0.25, 0.0, -1.752, 0.0], ["Cl", 0.75, 0.0, -1.752, 0.0], ["Cl", 0.25, 0.0, 1.752, 0.0], ["Cl", 0.75, 0.0, 1.752, 0.0]], "relaxed_in": "r²SCAN+rVV10"}, "bulk_crystal": {"origin_choice": 2, "cell": {"a": 11.564, "b": 11.894, "c": 3.632}, "sites": [["N", "4g", 0.0557, 0.25, 0], ["H", "8m", 0.0468, 0.0844, 0.1616], ["H", "8m", 0.1671, 0.576, 0.1669], ["Mn", "2a", 0.25, 0.25, 0], ["C", "4g", 0.6864, 0.25, 0], ["C", "8m", 0.0043, 0.6573, 0.0869], ["C", "8m", 0.1238, 0.6533, 0.0887], ["Cl", "4j", 0.25, 0.1013, 0.5]], "relaxed_in": "r²SCAN+rVV10", "starting_structure": "a measured one from the Crystallography Open Database"}}, "ground_state": {"method": "r²SCAN+rVV10", "program": "dft", "energy_above_hull_meV_per_atom": 186, "magnetic_order": "antiferromagnetic"}, "notes_on_the_results": {"notes": ["Where the edges lie is less sure than the gap, since other valleys may come close.", "In HSE06, by the DFT code, at the same positions and without spin–orbit coupling, the layer's gap is 2.12 eV. The crystal's gap in HSE06 is 2.79 eV.", "The cell given is the layer's magnetic one, with 2 times the area of its chemical cell."]}, "run_times": {"this_property": ["r²SCAN+rVV10 single point, 11 runs (spin-polarised): from 21 s (46 atoms, 15 k-points, cell with vacuum) to 56 s (92 atoms, 24 k-points) on 16 vCPUs (AMD EPYC), summing to 6.7 min.", "r²SCAN+rVV10 relaxation in a fixed cell, 6 runs (spin-polarised): from 27 s (46 atoms, 8 k-points, cell with vacuum, 5 steps) to 3.3 min (92 atoms, 24 k-points, 14 steps) on 16 vCPUs (AMD EPYC), summing to 7.4 min.", "r²SCAN+rVV10 single point with band energies, 2 runs (46 atoms, 15 k-points, spin-polarised, cell with vacuum): 51 s (bands at 14 k-points) and 1.8 min (bands at 47 k-points) on 16 vCPUs (AMD EPYC).", "HSE06 single point with band energies, 2 runs (bands at 2 k-points, spin-polarised): 49 s (46 atoms, 4 k-points, cell with vacuum) and 81 s (92 atoms, 8 k-points) on 32 vCPUs (AMD EPYC).", "Together these used 5.6 vCPU-hours."]}}